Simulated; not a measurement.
{"formula": "Sr4(CN2)N2", "space_group": "Pnma", "property": "refractive index and optical absorption", "method": {"name": "r²SCAN by independent particles, moved to HSE06's gap, without excitons, local fields, phonons or spin–orbit coupling", "program": "dft", "known_error": "In our tests on 54 crystals with direct gaps over 1.2 eV, it missed the refractive index measured below the gap by 3% on average, while Abbe numbers were about a quarter too high, and absorption near the edge was often only half the measured."}, "notes": ["Local fields, which are strong in a molecule or a molecular ion, would lower the index most along its bonds, and can halve the birefringence.", "The onsets share the error of HSE06's gap. In our tests on 150 semiconductors to which it gave 1 to 4 eV, HSE06 missed the measured gap by 0.3 eV on average, and was up to about 1 eV too narrow in ionic ones.", "The remaining notes are on the crystal's structure and ground state.", "The gap in r²SCAN is typically 20 to 30% too narrow, by our tests."], "values": {"refractive_index_at_long_wavelengths": 2.18, "electronic_permittivity": 4.77, "refractive_index_at_589_nm": 2.36, "refractive_index_at_589_nm_by_polarisation": {"along a": 2.44, "along b": 2.3, "along c": 2.34}, "birefringence_at_long_wavelengths": 0.137, "birefringence_at_589_nm": 0.139, "abbe_number": null, "onset_of_direct_absorption_at_1_per_μm_eV": 2.53, "onset_above_band_gap_eV": 0.39, "onset_of_direct_absorption_at_10_per_μm_eV": 3.1, "direct_absorption_at_589_nm_per_μm": 0, "efficiency_of_an_ideal_solar_cell_0.5_μm_thick_by_direct_absorption_percent": 10.6}, "structure": {"cell": {"a": 12.27, "b": 3.815, "c": 14.417}, "sites": [["Sr", "4c", 0.0946, 0.25, 0.185], ["Sr", "4c", 0.1591, 0.25, 0.7607], ["Sr", "4c", 0.3752, 0.25, 0.4674], ["Sr", "4c", 0.3866, 0.25, 0.9028], ["C", "4c", 0.3515, 0.25, 0.097], ["N", "4c", 0.013, 0.25, 0.8795], ["N", "4c", 0.2204, 0.25, 0.3302], ["N", "4c", 0.2598, 0.25, 0.0622], ["N", "4c", 0.4448, 0.25, 0.1298]], "relaxed_in": "r²SCAN", "starting_structure": "a measured one from the Crystallography Open Database"}, "ground_state": {"method": "r²SCAN", "program": "dft", "energy_above_hull_meV_per_atom": 0, "magnetic_order": "none"}, "notes_on_the_results": {"notes": ["Every transition is moved up by 0.62 eV, which makes the least direct gap 2.27 eV, as in HSE06. The band gap in HSE06 is 2.14 eV, and without phonons nothing is absorbed between the two.", "The transition across r²SCAN's least direct gap, at Γ, is forbidden or nearly so: its Kane energy 2|p|²/m is under 0.01 eV. The first transition at that point whose mean Kane energy is 1 eV or more lies 1.61 eV higher.", "Some polarisation reaches 1 per μm at 2.42 eV, and at 2.61 eV all of them do, a spread of 0.19 eV. By axis, it is first reached at 2.42 eV along a, 2.61 eV along b and 2.61 eV along c.", "Up to 9 eV, the mean ε₂, smoothed, has peaks of 5.5 at 4.0 eV and 4.3 at 6.8 eV.", "The mean index rises by 0.2100 from 656 to 486 nm, for an Abbe number of 6.5, which doesn't count, since the crystal absorbs at or near those wavelengths.", "Sunlight (AM1.5G) offers 11.7 mA/cm² above the band gap of 2.14 eV, of which a film 500 nm thick on a mirror, with no reflection at its front, absorbs 6.3 by direct transitions. With only the radiative loss of a perfect absorber with that gap, a film's efficiency would be 10.6%."]}, "run_times": {"this_property": ["HSE06 single point (36 atoms, 12 k-points): 34 s on 32 vCPUs (AMD EPYC).", "r²SCAN single point with independent-particle optics (36 atoms, 24 k-points, 212 empty bands): 6.7 min on 16 vCPUs (AMD EPYC).", "r²SCAN single point with independent-particle optics (36 atoms, 24 k-points, 1 k-point for the optics, 136 empty bands): 2.3 min on 4 vCPUs (Intel Xeon).", "Together these used 2.2 vCPU-hours."]}}